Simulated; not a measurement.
{"material": "amorphous SiO₂/largely crystalline HfO₂ with an oxide layer of 75% Mg and 25% Ga", "family": "dipole layers between amorphous silica and largely crystalline hafnia", "design": {"dopant": "Ga", "codopant": "Mg", "share": 75}, "added_cations_1e14_per_cm2": {"Ga": 1.81, "Mg": 5.44}, "method": "Learned potentials made this structure. NEP89 quenched the two films, and PET-MAD relaxed them, and then, with every mass set to 25 u, melted the middle of the stack at 5000 K, held it at 3200 K for 4.5 ps, cooled it to 1400 K in 9 ps and then to 100 K, and relaxed it. r²SCAN at 500 eV (PAW, Γ point, dipole correction) then relaxed it for up to 12 steps, towards 0.12 eV/Å. Atoms tagged 0 stayed where the potentials put them, and those tagged 2 moved as one body. The undoped stacks' and crystalline oxides' values were calculated beforehand in the DFT code, with the same PAW files. A threshold shift is the vacuum step of a blank, which is the same stack with a layer of HfO₂, less this stack's.", "check_against_measurements": "This method missed its check: for six elements, differences between mean shifts were 0.32 V off, where 0.25 was allowed and predicting no change gives 0.44. That supports a large change's direction, and not its size. The other quantities are unchecked. No measured shift was compared for Ga.", "limits": "There is no silicon channel, gate metal or fixed charge, and the layer was put at the interface by hand. The potentials have no explicit long-range electrostatics. PET-MAD's energies favour large dipoles more than r²SCAN's do, so it probably exaggerates differences between layers. The slab's free faces can set its gap. The melt's height is fixed by an assumed volume for each oxide, which the added thickness mostly repeats.", "note": "This is one small glass. Its step scatters from glass to glass by 0.6 to 1.2 V, depending on the layer, so only the mean of many is a prediction. A state's shares are as the DFT code divides it among the atoms, and another division would give other shares.", "zero_of_the_shifts": "The blank only adds HfO₂ to HfO₂, which should shift nothing, yet its vacuum step lies 0.26 ± 0.05 V from that of the stack with no layer, for an unknown cause. So the zero of these shifts is unsure by about that much, and those from the blank were mostly more negative than the measured ones. This layer's mean shift is negative from the blank and positive from the stack with no layer, so the calculation doesn't show which way it moves a threshold.", "threshold_shift_of_all_cells_V": {"mean": -0.257, "standard_error": 0.077, "cells": 128, "mean_from_the_stack_with_no_layer": 0.007}, "r2SCAN": {"vacuum_step_hafnia_less_silica_eV": -2.64, "slab_gap_eV": 3.17, "highest_filled_state_shares": {"O": 0.95, "Si": 0.04, "Hf": 0.0, "Mg": 0.01, "Ga": 0.0}, "lowest_empty_state_shares": {"O": 0.4, "Si": 0.0, "Hf": 0.6, "Mg": 0.0, "Ga": 0.0}, "threshold_shift_V": 0.717, "largest_force_left_eV_per_angstrom": 0.088, "dopants": {"Ga": {"effective_coordination_number": 2.96, "oxygen_bond_angstrom": 1.771, "share_of_its_oxygens_on_Si": 0.5, "share_of_its_oxygens_on_Hf": 0.5}, "Mg": {"effective_coordination_number": 4.22, "oxygen_bond_angstrom": 2.016, "share_of_its_oxygens_on_Si": 0.3, "share_of_its_oxygens_on_Hf": 0.83}}, "Si_O_Si_bridges": 41, "oxygens_on_one_Si": 14, "O_O_bonds": 0}, "structure_from_the_learned_potentials": {"cell_angstrom": [10.5, 10.5, 28.0], "elements": "O O O O O Si O Si O O O O Si O Si O Si O Si O O O O Si O Si Si Si O Si O O O Si O Si Si O Si Si O O Si O O Si O Si O O O O O O O Si Si O O O O Si O O O O O O Si O O Si O O O O Hf O Hf Hf Hf Hf O O O O O O O Hf O O O O O O Hf O Hf Hf O O O O O O Hf O O O O Hf O Hf O O O Hf O Hf O O O O Hf O O O O O Hf Hf Hf O O Hf Hf O O Hf O Hf Hf Hf Mg Mg Ga O O O Mg O O O Mg O O Ga O Mg Mg", "tags": "11101000101010011001111111101001000111111101001000110011101000000100001011211122222121222121112122121111212211212121222222112212221211111211211211111111111111111", "positions_angstrom": [[4.866, 1.267, 10.387], [2.949, 7.625, 9.665], [5.895, 9.448, 9.232], [7.817, 4.798, 7.826], [6.147, 4.709, 15.353], [1.522, 1.25, 6.075], [5.402, 3.393, 7.569], [4.64, 0.647, 6.206], [4.581, 1.264, 12.963], [2.52, 8.545, 5.255], [4.017, 4.617, 9.581], [1.077, 5.396, 6.555], [4.78, 0.127, 9.248], [9.558, 6.74, 7.787], [8.636, 4.002, 6.669], [10.273, 1.959, 13.965], [4.008, 7.56, 10.931], [3.071, 0.876, 5.961], [10.462, 2.067, 8.428], [8.114, 9.301, 10.393], [3.401, 8.805, 11.835], [7.538, 6.951, 9.354], [3.935, 3.491, 11.812], [2.253, 6.073, 14.437], [2.399, 1.44, 11.431], [2.716, 8.667, 13.328], [3.891, 1.862, 11.617], [1.106, 8.886, 5.972], [5.635, 7.725, 10.898], [4.436, 5.568, 5.574], [0.708, 10.421, 5.512], [0.446, 2.936, 9.694], [4.964, 9.688, 5.572], [10.241, 6.297, 6.367], [1.336, 2.779, 5.469], [9.421, 10.335, 10.32], [3.278, 4.722, 11.016], [9.277, 0.773, 11.688], [4.761, 5.426, 15.652], [9.061, 1.127, 13.227], [3.794, 6.123, 11.628], [9.603, 5.196, 9.865], [2.011, 4.146, 6.102], [9.427, 0.924, 9.05], [1.316, 8.785, 7.599], [4.153, 4.334, 8.053], [3.73, 5.369, 14.44], [5.995, 3.208, 6.044], [0.04, 7.7, 5.589], [4.352, 5.691, 7.194], [2.024, 7.195, 13.315], [1.61, 9.804, 13.339], [7.597, 3.036, 5.938], [9.241, 5.176, 5.7], [3.176, 10.12, 9.288], [0.167, 4.215, 10.635], [6.863, 8.334, 9.96], [9.753, 3.099, 7.41], [0.297, 9.557, 10.35], [5.626, 4.54, 5.179], [3.855, 8.33, 7.494], [4.02, 8.399, 5.864], [4.667, 7.1, 5.128], [5.421, 1.825, 5.44], [1.115, 1.322, 7.62], [7.674, 1.956, 13.434], [2.792, 3.655, 7.455], [5.012, 0.698, 7.79], [2.661, 8.774, 8.516], [3.067, 4.83, 5.06], [7.074, 8.57, 15.217], [8.626, 5.834, 8.755], [7.645, 5.913, 17.343], [5.714, 5.518, 19.319], [2.266, 1.941, 22.939], [3.739, 7.715, 18.453], [4.072, 9.624, 18.804], [9.292, 7.381, 15.703], [7.516, 8.338, 22.512], [2.264, 5.752, 21.417], [0.516, 8.339, 22.515], [0.516, 3.088, 22.514], [7.516, 6.865, 21.124], [9.067, 3.142, 18.721], [0.515, 9.59, 20.93], [3.709, 10.249, 16.939], [0.516, 1.617, 21.124], [5.767, 7.193, 22.938], [0.516, 4.34, 20.932], [8.845, 9.41, 15.921], [9.264, 9.632, 22.885], [2.247, 0.105, 19.083], [2.284, 2.891, 18.911], [7.856, 6.09, 13.366], [9.265, 1.941, 22.938], [0.46, 2.591, 17.222], [4.016, 8.338, 22.515], [7.515, 1.616, 21.124], [5.188, 9.211, 15.77], [5.765, 5.752, 21.416], [0.043, 10.382, 16.672], [4.012, 5.17, 17.135], [0.742, 7.796, 18.239], [7.785, 0.484, 17.135], [2.265, 7.192, 22.94], [9.298, 0.283, 19.321], [5.765, 0.503, 21.414], [9.266, 7.191, 22.94], [5.917, 8.839, 17.824], [8.686, 8.521, 17.98], [4.014, 4.338, 20.933], [9.601, 6.731, 17.613], [7.515, 9.589, 20.928], [2.249, 6.628, 17.728], [4.014, 9.588, 20.931], [2.295, 5.355, 19.294], [2.263, 9.633, 22.888], [2.265, 0.503, 21.415], [0.516, 6.866, 21.125], [9.266, 0.503, 21.413], [5.766, 1.942, 22.939], [5.765, 4.384, 22.89], [6.112, 3.122, 18.466], [9.356, 5.615, 19.324], [7.516, 3.088, 22.515], [4.016, 1.616, 21.125], [0.554, 5.246, 17.257], [4.015, 6.865, 21.128], [7.513, 4.339, 20.931], [2.263, 4.383, 22.891], [7.536, 4.431, 18.827], [9.266, 5.752, 21.415], [7.496, 9.867, 18.816], [1.96, 1.858, 15.404], [9.916, 3.91, 12.035], [2.372, 1.472, 17.306], [4.142, 3.888, 18.756], [9.265, 4.381, 22.888], [5.7, 0.385, 19.257], [7.412, 6.442, 15.231], [5.766, 9.634, 22.888], [0.511, 3.963, 18.833], [0.426, 3.366, 15.264], [4.016, 3.088, 22.516], [0.856, 0.391, 14.692], [5.885, 1.581, 17.233], [8.944, 4.695, 13.276], [5.339, 6.963, 15.94], [4.093, 2.398, 17.321], [2.186, 6.912, 15.809], [0.408, 9.624, 18.847], [5.789, 0.622, 15.449], [9.171, 10.282, 14.176], [3.913, 8.822, 14.386], [5.559, 6.889, 17.961], [1.658, 4.807, 10.917], [9.132, 4.289, 15.051], [6.054, 1.388, 13.851], [1.247, 4.842, 14.295], [9.435, 1.455, 17.73], [1.803, 10.194, 11.267]]}, "structure_after_r2SCAN": {"cell_angstrom": [10.5, 10.5, 28.0], "elements": "O O O O O Si O Si O O O O Si O Si O Si O Si O O O O Si O Si Si Si O Si O O O Si O Si Si O Si Si O O Si O O Si O Si O O O O O O O Si Si O O O O Si O O O O O O Si O O Si O O O O Hf O Hf Hf Hf Hf O O O O O O O Hf O O O O O O Hf O Hf Hf O O O O O O Hf O O O O Hf O Hf O O O Hf O Hf O O O O Hf O O O O O Hf Hf Hf O O Hf Hf O O Hf O Hf Hf Hf Mg Mg Ga O O O Mg O O O Mg O O Ga O Mg Mg", "tags": "11101000101010011001111111101001000111111101001000110011101000000100001011211122222121222121112122121111212211212121222222112212221211111211211211111111111111111", "positions_angstrom": [[4.85, 1.221, 10.433], [2.966, 7.611, 9.668], [5.899, 9.446, 9.236], [7.817, 4.798, 7.826], [6.254, 4.359, 15.578], [1.522, 1.25, 6.075], [5.402, 3.393, 7.569], [4.64, 0.647, 6.206], [4.713, 1.279, 13.042], [2.52, 8.545, 5.255], [4.02, 4.555, 9.591], [1.077, 5.396, 6.555], [4.774, 0.12, 9.25], [9.558, 6.74, 7.787], [8.636, 4.002, 6.669], [10.408, 1.687, 14.072], [4.031, 7.477, 10.916], [3.071, 0.876, 5.961], [10.462, 2.067, 8.428], [8.132, 9.277, 10.382], [3.408, 8.63, 11.924], [7.536, 6.951, 9.336], [3.847, 3.406, 11.825], [2.403, 5.781, 14.591], [2.444, 1.226, 11.666], [2.811, 8.392, 13.437], [3.908, 1.772, 11.705], [1.106, 8.886, 5.972], [5.65, 7.705, 10.889], [4.436, 5.568, 5.574], [0.708, 10.421, 5.512], [0.477, 2.939, 9.683], [4.964, 9.688, 5.572], [10.241, 6.297, 6.367], [1.336, 2.779, 5.469], [9.464, 10.282, 10.353], [3.257, 4.656, 11.01], [9.316, 0.588, 11.815], [4.867, 5.095, 15.828], [9.157, 0.882, 13.37], [3.844, 6.037, 11.61], [9.574, 5.169, 9.889], [2.011, 4.146, 6.102], [9.463, 0.924, 9.13], [1.316, 8.785, 7.599], [4.153, 4.334, 8.053], [3.874, 5.066, 14.582], [5.995, 3.208, 6.044], [0.04, 7.7, 5.589], [4.352, 5.691, 7.194], [2.177, 6.896, 13.467], [1.659, 9.482, 13.512], [7.597, 3.036, 5.938], [9.241, 5.176, 5.7], [3.183, 10.105, 9.302], [0.157, 4.192, 10.643], [6.871, 8.329, 9.943], [9.753, 3.099, 7.41], [0.338, 9.5, 10.379], [5.626, 4.54, 5.179], [3.855, 8.33, 7.494], [4.02, 8.399, 5.864], [4.667, 7.1, 5.128], [5.421, 1.825, 5.44], [1.115, 1.322, 7.62], [7.798, 1.743, 13.64], [2.792, 3.655, 7.455], [5.012, 0.698, 7.79], [2.661, 8.774, 8.516], [3.067, 4.83, 5.06], [7.172, 8.251, 15.39], [8.626, 5.834, 8.755], [7.77, 5.564, 17.513], [5.834, 5.177, 19.491], [2.39, 1.561, 23.116], [3.847, 7.37, 18.648], [4.199, 9.274, 18.974], [9.397, 7.063, 15.876], [7.639, 7.958, 22.689], [2.388, 5.372, 21.594], [0.639, 7.959, 22.692], [0.639, 2.708, 22.691], [7.64, 6.485, 21.301], [9.184, 2.799, 18.881], [0.638, 9.21, 21.107], [3.845, 9.922, 17.106], [0.64, 1.237, 21.302], [5.89, 6.813, 23.115], [0.64, 3.96, 21.109], [8.938, 9.089, 16.06], [9.387, 9.252, 23.063], [2.37, -0.243, 19.254], [2.404, 2.546, 19.069], [7.902, 5.735, 13.57], [9.388, 1.561, 23.115], [0.584, 2.27, 17.38], [4.14, 7.958, 22.692], [7.638, 1.236, 21.301], [5.286, 8.907, 15.894], [5.888, 5.372, 21.593], [0.13, 10.052, 16.828], [4.098, 4.83, 17.298], [0.852, 7.463, 18.411], [7.877, 0.154, 17.301], [2.389, 6.812, 23.118], [9.422, -0.061, 19.488], [5.888, 0.123, 21.591], [9.389, 6.811, 23.117], [6.019, 8.514, 17.988], [8.769, 8.175, 18.145], [4.137, 3.958, 21.11], [9.707, 6.405, 17.78], [7.638, 9.209, 21.106], [2.356, 6.291, 17.898], [4.137, 9.208, 21.108], [2.415, 5.006, 19.467], [2.386, 9.253, 23.066], [2.388, 0.123, 21.592], [0.639, 6.486, 21.302], [9.389, 0.123, 21.59], [5.889, 1.562, 23.116], [5.888, 4.004, 23.068], [6.231, 2.777, 18.646], [9.476, 5.269, 19.498], [7.639, 2.708, 22.692], [4.139, 1.236, 21.302], [0.678, 4.924, 17.428], [4.138, 6.485, 21.305], [7.637, 3.959, 21.108], [2.386, 4.003, 23.068], [7.655, 4.086, 18.995], [9.389, 5.372, 21.593], [7.612, 9.54, 18.978], [2.076, 1.512, 15.57], [9.954, 3.794, 12.052], [2.505, 1.135, 17.463], [4.253, 3.545, 18.918], [9.388, 4.001, 23.065], [5.815, 0.03, 19.454], [7.505, 6.124, 15.414], [5.889, 9.254, 23.065], [0.629, 3.627, 18.991], [0.578, 3.052, 15.409], [4.139, 2.708, 22.693], [0.928, 0.088, 14.845], [6.022, 1.277, 17.343], [9.027, 4.367, 13.428], [5.433, 6.638, 16.115], [4.219, 2.074, 17.467], [2.334, 6.605, 15.978], [0.54, 9.288, 19.017], [5.894, 0.319, 15.533], [9.234, 10.034, 14.334], [4.045, 8.556, 14.468], [5.668, 6.562, 18.134], [1.64, 4.813, 10.928], [9.279, 3.947, 15.19], [6.142, 1.211, 13.987], [1.39, 4.55, 14.476], [9.554, 1.112, 17.879], [1.82, 10.001, 11.426]]}, "run_times": ["melt and quench of 2 cells with the learned potential PET-MAD, 64 runs (161 atoms): 2,047 to 5,762 s each on 4 vCPUs (AMD EPYC, Intel Xeon).", "r²SCAN relaxation, 128 runs (161 atoms): 95 to 1,109 s each on 16 vCPUs (AMD EPYC, Intel Xeon).", "HSE06 single point, 4 runs (161 atoms): 437 to 727 s each on 16 vCPUs (AMD EPYC, Intel Xeon)."]}